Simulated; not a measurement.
{"material": "β-Al₀.₅Ga₁.₅O₃/β-Al₁.₅In₀.₅O₃ on β-Al₀.₅Ga₁.₅O₃(001)", "family": "junctions of β-Ga₂O₃'s alloys", "design": {"substrate": "beta-Al0.5Ga1.5O3", "face": "001", "first": "beta-Al0.5Ga1.5O3", "second": "beta-Al1.5In0.5O3"}, "junction": "β-Al₀.₅Ga₁.₅O₃/β-Al₁.₅In₀.₅O₃ on β-Al₀.₅Ga₁.₅O₃(001)", "structure": "β-gallia", "substrate": "β-Al₀.₅Ga₁.₅O₃", "face": "(001)", "method": {"program": "dft", "version": "0.2.0 for most permittivities and relaxations of superlattices", "settings": "PAW at 520 eV. Each layer is relaxed in r²SCAN as a strained bulk crystal. Its band edges are those of a dielectric-dependent hybrid, which is PBE0 with its share of exact exchange set once to the inverse of the layer's electronic permittivity in r²SCAN. r²SCAN adds the shifts from a finer k-mesh and from spin–orbit coupling. The potentials at the atoms of an r²SCAN superlattice line up the two layers, whose middles are held while the interfaces relax, and the barriers are the mean of its two interfaces'."}, "check_against_measurements": {"summary": "The barrier for electrons was compared with 10 measured junctions of β-(Al,Ga)₂O₃ on β-Ga₂O₃ (Bhuiyan et al., 2020, 2021 and 2023; Wakabayashi et al., 2018), each a valence offset from photoemission plus measured gaps, with up to 52% Al, which was rounded to eighths. Its mean error was 0.07 eV in a value and 0.12 eV in a change between two junctions, but nine of the ten come from one laboratory and are uncertain by 0.15 to 0.2 eV, and four are on (100), which isn't offered here since its calculated value depends by up to 0.2 eV on where the alloy's cell is cut. The barrier for holes, on which the type of alignment rests, failed its check, and the face's effect, alloys with In or more Al, other substrates and the gaps are unchecked.", "properties": {"barrier for electrons": {"bar": "met", "least_change_taken_as_resolved": "0.2 eV"}}, "failed": {"barrier for holes": "an error in a change of 0.133 eV, against a bar of 0.06 and 0.125 for predicting no change"}}, "warnings": "An alloy is one small ordered cell, the interfaces are undoped, and the atoms don't vibrate. Whether a layer could be grown, or would relax its strain, separate or take another structure, is untested.", "definitions": "The barrier for electrons is the second layer's conduction edge less the first's, and that for holes is the first's valence edge less the second's. Of the four methods, the last is the result, and the only one that the check against measurements speaks of. The substrate only sets the lattice in the plane. Strain is positive under tension, against a lattice that in an alloy is interpolated linearly between calculated ones.", "barriers_from_the_first_layer_into_the_second_eV": {"r²SCAN": {"electrons": 0.345, "holes": 0.006}, "HSE06": {"electrons": 0.245, "holes": 0.036}, "dielectric-dependent hybrid": {"electrons": 0.345, "holes": 0.247}, "that hybrid with spin–orbit coupling": {"electrons": 0.346, "holes": 0.247}}, "calculated_alignment": "straddling (type I)", "layers": [{"material": "β-Al₀.₅Ga₁.₅O₃", "is_an_ordered_model_of_an_alloy": true, "strains_along_the_cell_vectors_in_the_plane_percent": [0.0, 0.0], "principal_strains_in_the_plane_percent": [0.0, 0.0], "strain_along_the_growth_percent": -0.04, "mean_bonds_A": {"Al–O": 1.941, "Ga–O": 1.989, "Ga–O in tetrahedra": 1.843}, "electronic_permittivity_r2scan": 3.56, "share_of_exact_exchange": 0.281, "orbitals_of_the_edges_r2scan": {"valence": {"O 2p": 0.984, "Ga 3d": 0.011}, "conduction": {"O 2s": 0.307, "O 2p": 0.046, "Al 3s": 0.075, "Ga 4s": 0.56, "Ga 4p": 0.012}}, "gap_eV": {"r²SCAN": 3.371, "HSE06": 4.501, "dielectric-dependent hybrid": 5.546, "that hybrid with spin–orbit coupling": 5.547}, "structure_before_relaxing_A": {"symbols": ["O", "O", "O", "O", "O", "O", "O", "O", "O", "O", "O", "O", "Al", "Ga", "Al", "Ga", "Ga", "Ga", "Ga", "Ga"], "cell": [[12.142, 0.0, 0.0], [0.0, 3.007, 0.0], [-1.381025, 0.0, 5.593022]], "positions": [[1.851517, 0.0, 0.615232], [7.922517, 1.5035, 0.615232], [5.667508, 0.0, 1.437407], [11.738508, 1.5035, 1.437407], [9.437926, 0.0, 2.44415], [3.366926, 1.5035, 2.44415], [1.323049, 0.0, 3.148871], [7.394049, 1.5035, 3.148871], [5.093466, 0.0, 4.155615], [-0.977534, 1.5035, 4.155615], [8.909457, 0.0, 4.977789], [2.838457, 1.5035, 4.977789], [7.580078, 0.0, 1.756209], [1.509078, 1.5035, 1.756209], [3.180897, 0.0, 3.836813], [9.251897, 1.5035, 3.836813], [10.76611, 0.0, 1.146569], [4.69511, 1.5035, 1.146569], [-0.005135, 0.0, 4.446452], [6.065865, 1.5035, 4.446452]]}, "structure_after_relaxing_A": {"symbols": ["O", "O", "O", "O", "O", "O", "O", "O", "O", "O", "O", "O", "Al", "Ga", "Al", "Ga", "Ga", "Ga", "Ga", "Ga"], "cell": [[12.142, 0.0, 0.0], [0.0, 3.007, 0.0], [-1.398956, 0.0, 5.590977]], "positions": [[1.877135, 0.0, 0.618716], [7.864359, 1.5035, 0.645407], [5.711244, -0.0, 1.439078], [11.747509, 1.5035, 1.44477], [9.363548, 0.0, 2.403462], [3.390356, 1.5035, 2.484016], [1.379497, -0.0, 3.187515], [7.352688, 1.5035, 3.106961], [5.0318, 0.0, 4.151899], [-1.004464, 1.5035, 4.146208], [8.865909, -0.0, 4.972262], [2.878685, 1.5035, 4.94557], [7.536525, -0.0, 1.753501], [1.518086, 1.5035, 1.78047], [3.20652, 0.0, 3.837476], [9.224958, 1.5035, 3.810507], [10.737857, 0.0, 1.147074], [4.699772, 1.5035, 1.14132], [0.005188, -0.0, 4.443904], [6.043272, 1.5035, 4.449657]]}}, {"material": "β-Al₁.₅In₀.₅O₃", "is_an_ordered_model_of_an_alloy": true, "strains_along_the_cell_vectors_in_the_plane_percent": [-1.15, -0.92], "principal_strains_in_the_plane_percent": [-1.15, -0.92], "strain_along_the_growth_percent": 1.28, "mean_bonds_A": {"In–O": 2.131, "Al–O": 1.959, "Al–O in tetrahedra": 1.769}, "electronic_permittivity_r2scan": 3.21, "share_of_exact_exchange": 0.311, "orbitals_of_the_edges_r2scan": {"valence": {"O 2s": 0.005, "O 2p": 0.97, "Al 3p": 0.018}, "conduction": {"O 2s": 0.283, "O 2p": 0.096, "In 5s": 0.323, "In 5p": 0.021, "Al 3s": 0.268, "Al 3p": 0.008}}, "gap_eV": {"r²SCAN": 3.722, "HSE06": 4.782, "dielectric-dependent hybrid": 6.139, "that hybrid with spin–orbit coupling": 6.14}, "structure_before_relaxing_A": {"symbols": ["O", "O", "O", "O", "O", "O", "O", "O", "O", "O", "O", "O", "In", "Al", "In", "Al", "Al", "Al", "Al", "Al"], "cell": [[12.142, 0.0, 0.0], [0.0, 3.007, 0.0], [-1.308131, 0.0, 5.658927]], "positions": [[1.859536, 0.0, 0.622482], [7.930536, 1.5035, 0.622482], [5.686242, 0.0, 1.454344], [11.757242, 1.5035, 1.454344], [9.469781, 0.0, 2.472951], [3.398781, 1.5035, 2.472951], [1.364088, 0.0, 3.185976], [7.435088, 1.5035, 3.185976], [5.147627, 0.0, 4.204583], [-0.923373, 1.5035, 4.204583], [8.974334, 0.0, 5.036445], [2.903334, 1.5035, 5.036445], [7.602967, 0.0, 1.776903], [1.531967, 1.5035, 1.776903], [3.230902, 0.0, 3.882024], [9.301902, 1.5035, 3.882024], [10.781053, 0.0, 1.16008], [4.710053, 1.5035, 1.16008], [0.052816, 0.0, 4.498847], [6.123816, 1.5035, 4.498847]]}, "structure_after_relaxing_A": {"symbols": ["O", "O", "O", "O", "O", "O", "O", "O", "O", "O", "O", "O", "In", "Al", "In", "Al", "Al", "Al", "Al", "Al"], "cell": [[12.142, 0.0, 0.0], [0.0, 3.007, 0.0], [-1.25098, 0.0, 5.695769]], "positions": [[1.681208, -0.0, 0.556952], [8.005313, 1.5035, 0.527026], [5.504677, -0.0, 1.444148], [11.721867, 1.5035, 1.431191], [9.67903, 0.0, 2.588513], [3.276179, 1.5035, 2.255029], [1.21199, -0.0, 3.107256], [7.614841, 1.5035, 3.44074], [5.386343, 0.0, 4.251621], [-0.830847, 1.5035, 4.264578], [9.209812, 0.0, 5.138817], [2.885707, 1.5035, 5.168743], [7.619005, 0.0, 1.890204], [1.400627, 1.5035, 1.692453], [3.272015, -0.0, 3.805565], [9.490393, 1.5035, 4.003316], [10.838573, 0.0, 1.18928], [4.628668, 1.5035, 1.121621], [0.052447, -0.0, 4.506488], [6.262352, 1.5035, 4.574148]]}}], "superlattice": {"thicknesses_A": {"β-Al₀.₅Ga₁.₅O₃": 14.0, "β-Al₁.₅In₀.₅O₃": 14.2}, "atoms_held": [1, 4, 7, 10, 13, 16, 19, 21, 23, 25, 26, 28, 31, 34, 37, 39, 41, 44, 46, 48, 51, 53, 54, 56, 58, 60, 63, 66, 69, 72, 75, 78, 80, 82, 85, 88, 91, 93, 95, 98], "structure_before_relaxing_A": {"symbols": ["O", "O", "O", "O", "O", "O", "O", "O", "O", "O", "O", "O", "O", "O", "O", "O", "O", "O", "O", "O", "O", "O", "O", "O", "O", "O", "O", "O", "O", "O", "Al", "Al", "Al", "Ga", "Ga", "Ga", "Al", "Al", "Ga", "Ga", "Ga", "Ga", "Ga", "Ga", "Ga", "Ga", "Ga", "Ga", "Ga", "Ga", "O", "O", "O", "O", "O", "O", "O", "O", "O", "O", "O", "O", "O", "O", "O", "O", "O", "O", "O", "O", "O", "O", "O", "O", "O", "O", "O", "O", "O", "O", "In", "In", "Al", "Al", "In", "In", "In", "Al", "Al", "Al", "Al", "Al", "Al", "Al", "Al", "Al", "Al", "Al", "Al", "Al"], "cell": [[12.142, 0.0, 0.0], [0.0, 3.007, 0.0], [5.51716, 0.0, 28.216865]], "positions": [[1.877135, 0.0, 0.618716], [12.620179, 0.0, 6.209693], [11.221223, 0.0, 11.80067], [7.864359, 1.5035, 0.645407], [6.465403, 1.5035, 6.236384], [5.066447, 1.5035, 11.827361], [5.711244, 0.0, 1.439078], [4.312288, 0.0, 7.030055], [2.913332, 0.0, 12.621032], [11.747509, 1.5035, 1.44477], [10.348553, 1.5035, 7.035747], [8.949597, 1.5035, 12.626724], [9.363548, 0.0, 2.403462], [7.964592, 0.0, 7.994439], [6.565636, 0.0, 13.585416], [3.390356, 1.5035, 2.484016], [1.9914, 1.5035, 8.074993], [12.734444, 1.5035, 13.66597], [1.379497, 0.0, 3.187515], [12.122541, 0.0, 8.778492], [7.352688, 1.5035, 3.106961], [5.953732, 1.5035, 8.697938], [5.0318, 0.0, 4.151899], [3.632844, 0.0, 9.742876], [11.137536, 1.5035, 4.146208], [9.73858, 1.5035, 9.737185], [8.865909, 0.0, 4.972262], [7.466953, 0.0, 10.563239], [2.878685, 1.5035, 4.94557], [13.621729, 1.5035, 10.536547], [7.536525, 0.0, 1.753501], [6.137569, 0.0, 7.344478], [4.738613, 0.0, 12.935455], [1.518086, 1.5035, 1.78047], [12.26113, 1.5035, 7.371447], [10.862174, 1.5035, 12.962424], [3.20652, 0.0, 3.837476], [13.949564, 0.0, 9.428453], [9.224958, 1.5035, 3.810507], [7.826002, 1.5035, 9.401484], [10.737857, 0.0, 1.147074], [9.338901, 0.0, 6.738051], [7.939945, 0.0, 12.329028], [4.699772, 1.5035, 1.14132], [3.300816, 1.5035, 6.732297], [14.04386, 1.5035, 12.323274], [12.147188, 0.0, 4.443904], [10.748232, 0.0, 10.034881], [6.043272, 1.5035, 4.449657], [4.644316, 1.5035, 10.040634], [9.700328, 0.0, 17.382279], [8.449348, 0.0, 23.078048], [3.882433, 1.5035, 17.352353], [14.773453, 1.5035, 23.048122], [13.523797, 0.0, 18.269475], [12.272817, 0.0, 23.965244], [7.598987, 1.5035, 18.256518], [6.348007, 1.5035, 23.952287], [5.55615, 0.0, 19.41384], [16.44717, 0.0, 25.109609], [11.295299, 1.5035, 19.080356], [10.044319, 1.5035, 24.776125], [10.48209, 0.0, 14.236814], [9.23111, 0.0, 19.932583], [7.98013, 0.0, 25.628352], [4.742941, 1.5035, 14.570298], [15.633961, 1.5035, 20.266067], [14.382981, 1.5035, 25.961836], [14.656443, 0.0, 15.381179], [13.405463, 0.0, 21.076948], [12.154483, 0.0, 26.772717], [8.439253, 1.5035, 15.394136], [7.188273, 1.5035, 21.089905], [5.937293, 1.5035, 26.785674], [6.337912, 0.0, 16.268375], [5.086932, 0.0, 21.964144], [15.977952, 0.0, 27.659913], [12.155807, 1.5035, 16.298301], [10.904827, 1.5035, 21.99407], [9.653847, 1.5035, 27.689839], [15.638125, 0.0, 18.715531], [14.387145, 0.0, 24.4113], [9.419747, 1.5035, 18.51778], [8.168767, 1.5035, 24.213549], [12.542115, 0.0, 14.935123], [11.291135, 0.0, 20.630892], [10.040155, 0.0, 26.326661], [6.618493, 1.5035, 15.132874], [5.367513, 1.5035, 20.828643], [16.258533, 1.5035, 26.524412], [6.715693, 0.0, 18.014607], [5.464713, 0.0, 23.710376], [12.647788, 1.5035, 17.946948], [11.396808, 1.5035, 23.642717], [9.322547, 0.0, 15.636046], [8.071567, 0.0, 21.331815], [6.820587, 0.0, 27.027584], [3.390452, 1.5035, 15.703706], [14.281472, 1.5035, 21.399475], [13.030492, 1.5035, 27.095244]]}, "structure_after_relaxing_A": {"symbols": ["O", "O", "O", "O", "O", "O", "O", "O", "O", "O", "O", "O", "O", "O", "O", "O", "O", "O", "O", "O", "O", "O", "O", "O", "O", "O", "O", "O", "O", "O", "Al", "Al", "Al", "Ga", "Ga", "Ga", "Al", "Al", "Ga", "Ga", "Ga", "Ga", "Ga", "Ga", "Ga", "Ga", "Ga", "Ga", "Ga", "Ga", "O", "O", "O", "O", "O", "O", "O", "O", "O", "O", "O", "O", "O", "O", "O", "O", "O", "O", "O", "O", "O", "O", "O", "O", "O", "O", "O", "O", "O", "O", "In", "In", "Al", "Al", "In", "In", "In", "Al", "Al", "Al", "Al", "Al", "Al", "Al", "Al", "Al", "Al", "Al", "Al", "Al"], "cell": [[12.142, 0.0, 0.0], [0.0, 3.007, 0.0], [5.51716, 0.0, 28.216865]], "positions": [[1.773287, 0.0, 0.512705], [12.620179, 0.0, 6.209693], [11.16015, 0.0, 11.798419], [7.893998, 1.5035, 0.662176], [6.465403, 1.5035, 6.236384], [5.114758, 1.5035, 11.875391], [5.75581, 0.0, 1.45077], [4.312288, 0.0, 7.030055], [2.994273, 0.0, 12.686753], [11.730663, 1.5035, 1.492019], [10.348553, 1.5035, 7.035747], [8.887872, 1.5035, 12.570059], [9.380241, 0.0, 2.407136], [7.964592, 0.0, 7.994439], [6.631621, 0.0, 13.704301], [3.365021, 1.5035, 2.480309], [1.9914, 1.5035, 8.074993], [12.740104, 1.5035, 13.491597], [1.372961, 0.0, 3.16832], [12.122541, 0.0, 8.778492], [7.364498, 1.5035, 3.120921], [5.953732, 1.5035, 8.697938], [5.024074, 0.0, 4.133351], [3.632844, 0.0, 9.742876], [11.134663, 1.5035, 4.175901], [9.73858, 1.5035, 9.737185], [8.865909, 0.0, 4.972262], [7.431008, 0.0, 10.554848], [2.878685, 1.5035, 4.94557], [13.649684, 1.5035, 10.533572], [7.574904, 0.0, 1.784327], [6.137569, 0.0, 7.344478], [4.841481, 0.0, 13.02715], [1.507073, 1.5035, 1.70482], [12.26113, 1.5035, 7.371447], [10.764213, 1.5035, 12.942384], [3.174372, 0.0, 3.836011], [13.949564, 0.0, 9.428453], [9.24246, 1.5035, 3.818768], [7.826002, 1.5035, 9.401484], [10.754218, 0.0, 1.133291], [9.338901, 0.0, 6.738051], [7.889259, 0.0, 12.330968], [4.732698, 1.5035, 1.233571], [3.300816, 1.5035, 6.732297], [14.150122, 1.5035, 12.282434], [12.147188, 0.0, 4.443904], [10.73893, 0.0, 10.031023], [6.043272, 1.5035, 4.449657], [4.664885, 1.5035, 10.068733], [9.672525, 0.0, 17.380107], [8.449348, 0.0, 23.078048], [3.942211, 1.5035, 17.35077], [14.773453, 1.5035, 23.048122], [13.523797, 0.0, 18.269475], [12.266082, 0.0, 23.958608], [7.598987, 1.5035, 18.256518], [6.349544, 1.5035, 23.966796], [5.55615, 0.0, 19.41384], [16.439447, 0.0, 25.088733], [11.295299, 1.5035, 19.080356], [10.05611, 1.5035, 24.798101], [10.53766, 0.0, 14.345374], [9.23111, 0.0, 19.932583], [7.994363, 0.0, 25.628067], [4.713895, 1.5035, 14.40299], [15.633961, 1.5035, 20.266067], [14.365858, 1.5035, 25.962898], [14.717843, 0.0, 15.454235], [13.405463, 0.0, 21.076948], [12.188913, 0.0, 26.803937], [8.384533, 1.5035, 15.347616], [7.188273, 1.5035, 21.089905], [5.926443, 1.5035, 26.797919], [6.287341, 0.0, 16.251964], [5.086932, 0.0, 21.964144], [15.923188, 0.0, 27.5589], [12.143925, 1.5035, 16.333327], [10.904827, 1.5035, 21.99407], [9.659064, 1.5035, 27.73113], [15.638125, 0.0, 18.715531], [14.354979, 0.0, 24.413028], [9.419747, 1.5035, 18.51778], [8.183733, 1.5035, 24.220509], [12.637036, 0.0, 15.014706], [11.291135, 0.0, 20.630892], [10.066762, 0.0, 26.36931], [6.535095, 1.5035, 15.10317], [5.367513, 1.5035, 20.828643], [16.252134, 1.5035, 26.451005], [6.701015, 0.0, 18.007833], [5.464713, 0.0, 23.710376], [12.655315, 1.5035, 17.963849], [11.396808, 1.5035, 23.642717], [9.281912, 0.0, 15.648551], [8.071567, 0.0, 21.331815], [6.831117, 0.0, 27.005273], [3.469978, 1.5035, 15.675735], [14.281472, 1.5035, 21.399475], [13.0524, 1.5035, 27.174242]]}}, "run_times": ["r²SCAN relaxation of a strained layer in the DFT code (20 atoms): 17 s on 16 vCPUs (AMD EPYC).", "r²SCAN bands and permittivity of a strained layer in the DFT code (20 atoms): 79 s on 16 vCPUs (AMD EPYC).", "r²SCAN, HSE06, dielectric-dependent hybrid and spin–orbit levels of a strained layer in the DFT code (20 atoms): 54 s on 16 vCPUs (AMD EPYC).", "r²SCAN relaxation of a strained layer in the DFT code (20 atoms): 18 s on 16 vCPUs (AMD EPYC).", "r²SCAN bands and permittivity of a strained layer in the DFT code (20 atoms): 395 s on 16 vCPUs (Intel Xeon).", "r²SCAN, HSE06, dielectric-dependent hybrid and spin–orbit levels of a strained layer in the DFT code (20 atoms): 58 s on 16 vCPUs (AMD EPYC).", "r²SCAN relaxation of the superlattice (100 atoms): 101 s on 16 vCPUs (AMD EPYC)."]}